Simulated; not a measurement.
{"formula": "Cu2BeSiTe4", "space_group": "I-42m", "property": "point defect", "of": {"defect": "interstitial H"}, "method": {"name": "r²SCAN+rVV10 supercell at one k-point, searched from several starting structures in PBEsol, corrected for its size, and set against HSE06's band edges", "program": "VASP 6.6.1, with our DFT code for the band edges and the permittivity, and pydefect 0.10.1 for the correction", "known_error": "Hydrogen's levels were 0.07 eV from measured ones on average in eight semiconductors; formation energies were 0.5 eV off for Schottky and Frenkel pairs, nearly all in halides, and a like calculation of neutral oxygen vacancies was 0.8 eV off."}, "notes": ["Charges from +1 to −1 were calculated, in a supercell of 48 atoms whose images lie 10.9 Å apart. There, at one mean-value k-point, away from Γ, VASP relaxed eleven defect structures with PBEsol, and then, with r²SCAN+rVV10, the best at each charge that the defect held. A relaxation stops, often at its first step in the second functional, once it is predicted to gain under 4 meV more in the first or 8 meV in the second, and that gain is counted. One that runs out of steps may have up to 50 meV left. The size correction (after Kumagai and Oba) uses a static permittivity of 11.9 to 12.0 by axis.", "H₂ is taken as no richer than at 1000 K and 1 bar, and all else is at 0 K.", "The remaining notes are on the crystal's structure and ground state.", "The ground state's two gaps alone don't show whether spin–orbit coupling has inverted the bands.", "r²SCAN+rVV10 puts Cu's and Ag's filled d levels too high, so such a compound's gap is typically 0.6 to 1.1 eV too narrow, and can close.", "With spin–orbit coupling a gap in r²SCAN+rVV10 is usually too narrow, unless the bands are inverted, so it needn't be nearer the real one than the gap without."], "caution": "Some of these results are doubtful; see the notes after them.", "structure": {"cell": {"a": 5.786, "c": 11.838}, "sites": [["Cu", "4d", 0, 0.5, 0.25], ["Be", "2a", 0, 0, 0], ["Si", "2b", 0, 0, 0.5], ["Te", "8i", 0.244, 0.244, 0.1245]], "relaxed_in": "r²SCAN+rVV10", "starting_structure": "a calculated one, made by putting other elements into a structure from the Materials Project or the Crystallography Open Database and relaxing it with the learned potential PET-OMat"}, "values": {"host_band_gap_eV": 0.82, "stable_charges": [1, -1], "transition_levels": [{"charges": "+1/-1", "above_valence_band_eV": 0.16, "below_conduction_band_eV": 0.66}], "formation_energy_with_fermi_level_at_valence_band_top_eV": {"+1": 1.7, "-1": 2.01}, "formation_energy_with_fermi_level_in_mid_gap_eV": 1.6, "growth_for_these_energies": {"favours_the_defect": "most", "chemical_potentials_from_elements_at_0_K_eV": {"H": -0.71}, "in_equilibrium_with": ["H₂ gas at 1000 K and 1 bar"]}}, "ground_state": {"method": "r²SCAN+rVV10", "program": "our DFT code", "energy_above_hull_meV_per_atom": 33, "magnetic_order": "none"}, "notes_on_the_results": {"notes": ["Aligned by the mean electrostatic potential, HSE06's valence-band top lies 0.42 eV below r²SCAN+rVV10's, and its conduction-band bottom 0.08 eV above r²SCAN+rVV10's, whose gap is 0.31 eV with the supercell's settings. These values leave out spin–orbit coupling, which narrows the ground state's gap by 0.16 eV. Unless it is said below, a deep level stays put while those edges move, so its depth changes by that edge's shift.", "The level (+1/−1) takes more than one electron at once (negative U), and there the charge 0 lies 0.12 eV higher by a hydrogen-like estimate.", "At a charge of +1, it has 1 Cu at 1.58 Å and 1 Te at 1.86 Å. At a charge of −1, it has 1 Be at 1.49 Å and 1 Si at 1.66 Å, and one Be atom has moved 1.0 Å towards it.", "The level (+1/−1) lies inside r²SCAN's own valence band, and would leave the gap if it moved with that edge to HSE06's. Only its likeliest places were calculated, so a lower one may have been missed. Only the nearest neighbours are listed, so longer bonds may be left out."]}, "run_times": {"this_property": ["Our DFT code, r²SCAN single point, 2 runs (8 atoms): 6 s (75 k-points) and 17 s (200 k-points) on 4 vCPUs.", "Our DFT code, r²SCAN single point with band energies, 3 runs (8 atoms): from 8 s (5×5×5 k-mesh, bands at 4 k-points) to 18 s (147 k-points, bands at 71 k-points) on 4 vCPUs, summing to 35 s.", "Our DFT code, HSE06 single point with band energies (8 atoms, 75 k-points, bands at 3 k-points): 89 s on 16 vCPUs (AMD EPYC).", "Our DFT code, HSE06 single point (8 atoms, 75 k-points): 22 s on 16 vCPUs (AMD EPYC).", "Our DFT code, r²SCAN DFPT Γ-point phonons, permittivity and Born charges with their ground state (8 atoms, 200 k-points, further k-points of its own for the field's response): 2.7 min on 4 vCPUs (AMD EPYC 9R45).", "pydefect, finite-size charge corrections, 11 runs: 1 to 3 s each on 4 vCPUs (AMD EPYC), summing to 23 s.", "Its runs, timed or not, include those on the perfect crystal, and any on an element, but not those behind its hull of competing phases."]}}